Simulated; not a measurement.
{"material": "amorphous SiO₂/largely crystalline HfO₂ with an oxide layer of 50% Be and 50% Ga", "family": "dipole layers between amorphous silica and largely crystalline hafnia", "design": {"dopant": "Be", "codopant": "Ga", "share": 50}, "added_cations_1e14_per_cm2": {"Be": 3.63, "Ga": 3.63}, "method": "Learned potentials made this structure. NEP89 quenched the two films, and PET-MAD relaxed them, and then, with every mass set to 25 u, melted the middle of the stack at 5000 K, held it at 3200 K for 4.5 ps, cooled it to 1400 K in 9 ps and then to 100 K, and relaxed it. r²SCAN at 500 eV (PAW, Γ point, dipole correction) then relaxed it for up to 12 steps, towards 0.12 eV/Å. Atoms tagged 0 stayed where the potentials put them, and those tagged 2 moved as one body. The undoped stacks' and crystalline oxides' values were calculated beforehand in the DFT code, with the same PAW files. A threshold shift is the vacuum step of a blank, which is the same stack with a layer of HfO₂, less this stack's.", "check_against_measurements": "This method missed its check: for six elements, differences between mean shifts were 0.32 V off, where 0.25 was allowed and predicting no change gives 0.44. That supports a large change's direction, and not its size. The other quantities are unchecked. No measured shift was compared for Be. No measured shift was compared for Ga.", "limits": "There is no silicon channel, gate metal or fixed charge, and the layer was put at the interface by hand. The potentials have no explicit long-range electrostatics. PET-MAD's energies favour large dipoles more than r²SCAN's do, so it probably exaggerates differences between layers. The slab's free faces can set its gap. The melt's height is fixed by an assumed volume for each oxide, which the added thickness mostly repeats.", "note": "This is one small glass. Its step scatters from glass to glass by 0.6 to 1.2 V, depending on the layer, so only the mean of many is a prediction. A state's shares are as the DFT code divides it among the atoms, and another division would give other shares.", "zero_of_the_shifts": "The blank only adds HfO₂ to HfO₂, which should shift nothing, yet its vacuum step lies 0.26 ± 0.05 V from that of the stack with no layer, for an unknown cause. So the zero of these shifts is unsure by about that much, and those from the blank were mostly more negative than the measured ones.", "threshold_shift_of_all_cells_V": {"mean": 0.03, "standard_error": 0.076, "cells": 126, "mean_from_the_stack_with_no_layer": 0.293}, "r2SCAN": {"vacuum_step_hafnia_less_silica_eV": -2.638, "slab_gap_eV": 3.518, "highest_filled_state_shares": {"Si": 0.03, "O": 0.95, "Hf": 0.0, "Be": 0.02, "Ga": 0.0}, "lowest_empty_state_shares": {"Si": 0.0, "O": 0.4, "Hf": 0.6, "Be": 0.0, "Ga": 0.0}, "threshold_shift_V": 1.022, "largest_force_left_eV_per_angstrom": 0.118, "dopants": {"Be": {"effective_coordination_number": 2.87, "oxygen_bond_angstrom": 1.556, "share_of_its_oxygens_on_Si": 0.73, "share_of_its_oxygens_on_Hf": 0.36}, "Ga": {"effective_coordination_number": 3.74, "oxygen_bond_angstrom": 1.875, "share_of_its_oxygens_on_Si": 0.62, "share_of_its_oxygens_on_Hf": 0.54}}, "Si_O_Si_bridges": 40, "oxygens_on_one_Si": 16, "O_O_bonds": 0}, "structure_from_the_learned_potentials": {"cell_angstrom": [10.5, 10.5, 28.0], "elements": "Si O Si O O O O O O Si O O O O Si Si O Si O Si O O O O Si O Si Si O O Si O O Si Si Si O O O Si O Si O O O Si Si Si Si O O O O O O O O O O O Si Si O O Si O O Si O O O O Hf O O O O O O O O O O O Hf Hf Hf O Hf O O O O O Hf Hf O O Hf O Hf O O O Hf O O O O Hf Hf O O Hf O O O O Hf Hf O O Hf Hf O O Hf O O Hf O O O Hf Hf O O O Hf O Hf O Hf O Be Ga Ga Ga O Be Ga O Be O O O Be O O O O O", "tags": "111010101100101011100001100001100000100110101101111001101110001000011100111121222112111212221112212122221211222122212111211211122111122112212222111111111111111111", "positions_angstrom": [[5.491, 7.203, 15.504], [0.984, 2.605, 10.777], [0.895, 7.573, 13.01], [9.895, 1.526, 6.223], [6.789, 2.27, 12.006], [2.95, 8.216, 5.501], [6.36, 7.97, 14.348], [3.954, 6.67, 8.926], [9.199, 1.296, 11.564], [0.021, 2.414, 12.068], [7.539, 0.433, 5.455], [5.524, 9.154, 5.426], [2.23, 7.869, 13.848], [8.316, 4.594, 7.867], [7.227, 9.37, 14.155], [4.426, 3.384, 8.749], [5.321, 4.29, 12.518], [7.248, 4.338, 9.048], [2.517, 10.354, 12.437], [0.412, 2.685, 6.766], [1.203, 8.597, 7.412], [1.874, 0.763, 8.391], [1.94, 2.366, 6.35], [6.976, 5.402, 10.221], [8.043, 6.237, 11.116], [10.326, 4.081, 6.201], [7.068, 9.426, 5.896], [8.041, 10.284, 8.496], [0.317, 2.795, 8.395], [2.739, 8.887, 10.109], [1.74, 9.693, 11.182], [9.375, 7.399, 7.447], [2.1, 6.208, 6.995], [9.219, 7.242, 5.829], [4.06, 9.236, 6.156], [2.875, 1.327, 7.201], [0.759, 2.366, 13.455], [3.12, 4.274, 8.421], [8.546, 5.795, 5.504], [8.174, 2.643, 11.336], [6.451, 0.121, 14.89], [1.636, 7.568, 6.223], [7.813, 7.771, 10.871], [5.764, 4.244, 8.396], [7.887, 3.042, 9.825], [5.21, 2.817, 11.85], [8.265, 1.59, 6.332], [4.071, 8.316, 9.247], [0.348, 6.481, 10.396], [4.628, 2.92, 10.321], [7.669, 10.137, 10.067], [0.289, 7.352, 5.296], [3.415, 0.221, 6.157], [9.445, 5.732, 10.435], [0.921, 6.358, 11.938], [9.588, 9.929, 8.16], [7.998, 5.833, 12.684], [4.473, 1.686, 12.704], [7.725, 9.742, 12.706], [7.849, 1.303, 7.91], [10.303, 8.498, 8.21], [2.657, 5.803, 8.47], [1.432, 5.754, 9.492], [7.112, 9.356, 7.528], [8.732, 4.411, 6.323], [4.313, 8.902, 7.707], [8.168, 8.371, 5.295], [0.95, 1.612, 9.45], [0.75, 0.234, 10.368], [0.078, 7.939, 9.696], [4.19, 2.051, 7.846], [7.878, 3.098, 5.83], [4.352, 9.997, 17.196], [4.977, 3.044, 15.029], [0.707, 5.919, 19.026], [8.478, 9.252, 15.244], [0.705, 4.319, 22.704], [0.88, 3.17, 18.306], [4.206, 4.32, 22.704], [0.706, 9.569, 22.705], [9.458, 1.91, 20.695], [4.25, 0.792, 19.069], [2.489, 5.692, 17.015], [7.706, 9.568, 22.704], [7.644, 10.406, 17.014], [3.892, 4.215, 16.341], [5.765, 7.393, 18.608], [4.208, 9.568, 22.704], [2.534, 7.0, 18.56], [5.957, 9.886, 20.885], [5.955, 1.912, 20.695], [9.458, 9.885, 20.884], [5.839, 1.084, 17.062], [4.401, 8.182, 16.147], [0.603, 4.674, 16.883], [2.456, 8.418, 22.275], [4.203, 7.128, 22.642], [4.304, 6.004, 19.053], [9.457, 3.168, 22.277], [7.66, 3.418, 18.816], [4.207, 5.753, 21.174], [7.709, 4.319, 22.705], [7.709, 7.127, 22.645], [4.208, 1.878, 22.652], [9.64, 7.284, 18.553], [2.456, 4.637, 20.886], [3.927, 8.509, 18.615], [6.443, 6.702, 16.784], [9.458, 4.632, 20.882], [5.957, 3.168, 22.278], [9.458, 8.417, 22.276], [7.613, 4.824, 15.078], [0.707, 7.126, 22.649], [4.208, 0.506, 21.179], [2.451, 7.164, 20.691], [9.54, 6.161, 16.935], [0.708, 1.878, 22.65], [2.378, 0.256, 17.33], [7.694, 4.892, 17.242], [0.432, 10.05, 17.264], [2.458, 1.916, 20.696], [9.304, 3.544, 12.115], [9.386, 2.258, 18.536], [2.457, 3.17, 22.279], [0.542, 0.721, 19.06], [9.088, 9.063, 17.837], [2.379, 1.803, 18.635], [5.958, 4.636, 20.886], [5.958, 7.161, 20.693], [5.847, 2.392, 18.554], [7.707, 6.292, 18.954], [7.717, 0.875, 18.913], [6.275, 9.181, 17.84], [7.708, 0.503, 21.177], [0.706, 5.755, 21.175], [9.436, 0.974, 16.93], [3.709, 0.07, 15.158], [7.707, 1.877, 22.647], [0.708, 0.505, 21.178], [5.84, 4.094, 17.276], [7.709, 5.752, 21.175], [9.46, 7.161, 20.693], [5.957, 8.418, 22.275], [2.458, 9.889, 20.887], [6.784, 8.729, 10.408], [4.925, 1.252, 14.393], [6.011, 4.483, 14.164], [9.109, 5.544, 14.071], [10.075, 7.396, 14.029], [8.338, 10.386, 11.5], [2.388, 9.696, 14.151], [5.347, 8.644, 10.106], [1.017, 3.451, 14.49], [9.307, 3.649, 17.019], [2.028, 3.51, 15.715], [3.787, 3.088, 18.023], [9.91, 8.749, 14.836], [4.85, 5.747, 15.048], [0.668, 9.61, 15.28], [0.084, 4.697, 14.788], [0.998, 8.295, 18.112], [0.584, 8.841, 12.03]]}, "structure_after_r2SCAN": {"cell_angstrom": [10.5, 10.5, 28.0], "elements": "Si O Si O O O O O O Si O O O O Si Si O Si O Si O O O O Si O Si Si O O Si O O Si Si Si O O O Si O Si O O O Si Si Si Si O O O O O O O O O O O Si Si O O Si O O Si O O O O Hf O O O O O O O O O O O Hf Hf Hf O Hf O O O O O Hf Hf O O Hf O Hf O O O Hf O O O O Hf Hf O O Hf O O O O Hf Hf O O Hf Hf O O Hf O O Hf O O O Hf Hf O O O Hf O Hf O Hf O Be Ga Ga Ga O Be Ga O Be O O O Be O O O O O", "tags": "111010101100101011100001100001100000100110101101111001101110001000011100111121222112111212221112212122221211222122212111211211122111122112212222111111111111111111", "positions_angstrom": [[5.012, 7.573, 15.264], [0.936, 2.576, 10.797], [0.749, 7.698, 12.981], [9.895, 1.526, 6.223], [6.715, 2.636, 12.154], [2.95, 8.216, 5.501], [5.737, 8.466, 14.123], [3.954, 6.67, 8.926], [9.068, 1.444, 11.639], [-0.052, 2.513, 12.072], [7.539, 0.433, 5.455], [5.524, 9.154, 5.426], [2.02, 8.068, 13.894], [8.316, 4.594, 7.867], [6.846, 9.673, 13.934], [4.426, 3.384, 8.749], [5.004, 4.523, 12.335], [7.229, 4.404, 9.02], [2.391, 10.504, 12.271], [0.412, 2.685, 6.766], [1.203, 8.597, 7.412], [1.874, 0.763, 8.391], [1.94, 2.366, 6.35], [6.946, 5.584, 10.061], [8.008, 6.403, 10.951], [10.326, 4.081, 6.201], [7.068, 9.426, 5.896], [8.041, 10.284, 8.496], [0.317, 2.795, 8.395], [2.685, 8.9, 10.07], [1.638, 9.732, 11.056], [9.375, 7.399, 7.447], [2.1, 6.208, 6.995], [9.219, 7.242, 5.829], [4.06, 9.236, 6.156], [2.875, 1.327, 7.201], [0.626, 2.464, 13.503], [3.12, 4.274, 8.421], [8.546, 5.795, 5.504], [8.097, 2.845, 11.41], [6.258, 0.52, 14.688], [1.636, 7.568, 6.223], [7.876, 7.943, 10.697], [5.764, 4.244, 8.396], [7.811, 3.139, 9.88], [5.1, 2.989, 11.823], [8.265, 1.59, 6.332], [4.058, 8.322, 9.241], [0.352, 6.505, 10.386], [4.609, 2.904, 10.289], [7.582, 10.286, 10.032], [0.289, 7.352, 5.296], [3.415, 0.221, 6.157], [9.426, 5.799, 10.402], [0.875, 6.459, 11.95], [9.588, 9.929, 8.16], [7.806, 6.006, 12.506], [4.378, 1.844, 12.662], [7.334, 9.92, 12.463], [7.849, 1.303, 7.91], [10.303, 8.498, 8.21], [2.657, 5.803, 8.47], [1.45, 5.755, 9.525], [7.112, 9.356, 7.528], [8.732, 4.411, 6.323], [4.313, 8.902, 7.707], [8.168, 8.371, 5.295], [0.913, 1.619, 9.426], [0.592, 0.234, 10.268], [0.112, 7.962, 9.693], [4.19, 2.051, 7.846], [7.878, 3.098, 5.83], [3.88, 10.471, 17.036], [4.447, 3.461, 14.846], [0.26, 6.449, 18.634], [8.109, 9.435, 14.965], [0.211, 4.843, 22.309], [0.337, 3.723, 18.221], [3.713, 4.843, 22.309], [0.212, 10.092, 22.31], [8.964, 2.434, 20.3], [3.755, 1.304, 18.687], [2.007, 6.154, 16.645], [7.212, 10.091, 22.309], [7.209, 10.849, 16.656], [3.456, 4.687, 16.153], [5.276, 7.858, 18.188], [3.714, 10.091, 22.309], [2.1, 7.553, 18.14], [5.463, 10.409, 20.49], [5.461, 2.436, 20.3], [8.964, 10.408, 20.489], [5.329, 1.573, 16.664], [3.946, 8.338, 16.229], [0.168, 5.141, 16.729], [1.962, 8.941, 21.88], [3.709, 7.651, 22.247], [3.814, 6.489, 18.643], [8.964, 3.692, 21.882], [7.197, 3.9, 18.511], [3.713, 6.276, 20.779], [7.215, 4.842, 22.31], [7.215, 7.65, 22.25], [3.714, 2.402, 22.256], [9.169, 7.793, 18.174], [1.962, 5.161, 20.491], [3.453, 9.064, 18.469], [6.117, 7.147, 16.418], [8.964, 5.156, 20.487], [5.463, 3.691, 21.883], [8.964, 8.941, 21.881], [7.227, 5.13, 14.85], [0.213, 7.65, 22.254], [3.714, 1.029, 20.784], [1.957, 7.687, 20.296], [9.084, 6.615, 16.594], [0.214, 2.401, 22.255], [1.897, 0.797, 16.954], [7.269, 5.352, 16.948], [-0.016, 10.548, 16.863], [1.965, 2.439, 20.301], [9.298, 3.713, 12.102], [8.906, 2.71, 18.189], [1.963, 3.693, 21.884], [0.064, 1.22, 18.665], [8.638, 9.58, 17.529], [1.877, 2.389, 18.199], [5.464, 5.159, 20.491], [5.464, 7.684, 20.298], [5.398, 2.879, 18.207], [7.24, 6.798, 18.606], [7.204, 1.371, 18.527], [5.816, 9.673, 17.522], [7.214, 1.026, 20.782], [0.212, 6.278, 20.78], [8.967, 1.446, 16.532], [3.456, 0.263, 14.991], [7.213, 2.4, 22.252], [0.214, 1.029, 20.783], [5.399, 4.577, 16.97], [7.215, 6.276, 20.78], [8.966, 7.684, 20.298], [5.463, 8.942, 21.88], [1.964, 10.413, 20.492], [6.731, 8.887, 10.468], [4.642, 1.61, 14.414], [5.605, 4.823, 13.981], [8.849, 5.745, 13.919], [9.849, 7.572, 13.89], [8.188, 10.592, 11.423], [2.105, 9.928, 13.968], [5.299, 8.683, 10.147], [0.702, 3.594, 14.522], [8.877, 4.108, 16.741], [1.612, 3.677, 15.842], [3.394, 3.678, 17.921], [9.559, 8.975, 14.553], [4.421, 6.128, 14.773], [0.277, 9.942, 14.934], [-0.178, 4.911, 14.637], [0.532, 8.797, 17.71], [0.488, 8.947, 11.979]]}, "run_times": ["melt and quench of 2 cells with the learned potential PET-MAD, 64 runs (162 atoms): 2,162 to 5,181 s each on 4 vCPUs (AMD EPYC, Intel Xeon).", "r²SCAN relaxation, 127 runs (162 atoms): 99 to 544 s each on 16 vCPUs (AMD EPYC, Intel Xeon).", "HSE06 single point, 4 runs (162 atoms): 390 to 727 s each on 16 vCPUs (AMD EPYC, Intel Xeon)."]}